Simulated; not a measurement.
{"formula": "Y2FeIrSi2", "space_group": "P-4m2", "property": "orbital make-up of the electronic states", "method": {"name": "r²SCAN, with Löwdin's projections of the states", "program": "our DFT code", "known_error": "In our tests on 61 crystals, our DFT code and VASP agreed within 0.05 eV on a centre and 1 point on a share nine times in ten, but another choice of orbitals often changes a share by 10 to 60% of itself, and typically moves a centre by 0.1 eV, or by 0.3 for an early metal's d and 0.7 for a metal's p."}, "notes": ["Our DFT code projects the states on free atoms' orbitals, made orthogonal by Löwdin's method, and our own script averages over energy, so counts and shares are approximate.", "A shell's centre is the mean energy of the middle 80% of its filled states, over all its element's atoms, and its marks are the means around their 10% and 90% points. Its count includes its share of the bonds, so a formally empty shell has one too.", "Energies are from the Fermi level, and states are counted down to −12 eV, or −17 for Y 4d and Si 3p. A shell may have gaps between its marks, so its centre is a mean and needn't be a level. Weight in a distant band can pull a mark far out, and the centre too.", "Densities of states are of both spins, and are converged to about 5%, except beside narrow peaks and in dips. Those at the Fermi level are averaged over about 0.1 eV, so beside a steep edge they take in its tail.", "The rest of the states lies in shells that aren't named, such as most elements' outer s, or in no orbital, as between the atoms. Most metals' empty p shells aren't projected on, so their neighbours' counts and shares take in part of that weight.", "The d shell of Y is wide enough to take in part of the neighbours' states, so its weight in the filled states and at the Fermi level can be too high.", "These states are calculated without spin–orbit coupling, which would split Ir 5d.", "The remaining notes are on the crystal's structure and ground state.", "r²SCAN puts the magnetic metals Cr, Fe and Co too low in energy beside many of their compounds, so one that has been made can seem unstable, most of all where that element is among its competing phases.", "r²SCAN can give a metal moments that are too large, or that the real one lacks, and can choose the wrong order."], "structure": {"cell": {"a": 4.069, "c": 6.66}, "sites": [["Y", "2g", 0, 0.5, 0.3233], ["Fe", "1a", 0, 0, 0], ["Ir", "1b", 0.5, 0.5, 0], ["Si", "2g", 0, 0.5, 0.8096]], "relaxed_in": "r²SCAN", "starting_structure": "a calculated one, made by putting other elements into a structure from the Materials Project or the Crystallography Open Database and relaxing it with the learned potential PET-OMat"}, "values": {"filled_shells": {"Y 4d": {"electrons_per_atom": 2.1, "centre_eV": -2.24, "lower_mark_eV": -6.8, "upper_mark_eV": -0.3}, "Fe 3d": {"electrons_per_atom": 7.0, "centre_eV": -1.56, "lower_mark_eV": -3.6, "upper_mark_eV": -0.4}, "Ir 5d": {"electrons_per_atom": 8.1, "centre_eV": -3.67, "lower_mark_eV": -5.9, "upper_mark_eV": -1.4}, "Si 3p": {"electrons_per_atom": 3.0, "centre_eV": -3.44, "lower_mark_eV": -5.5, "upper_mark_eV": -1.1}}, "states_at_the_fermi_level_per_eV_per_atom": 0.43, "mean_states_per_eV_per_atom_in_ranges_from_the_fermi_level": {"−1.5 to 0 eV": 0.88, "−0.3 to 0 eV": 0.57, "0 to 0.3 eV": 0.44, "0 to 1.5 eV": 0.59}, "shares_at_the_fermi_level_percent": {"Y 4d": 43, "Fe 3d": 25, "Si 3p": 14, "Ir 5d": 7, "the rest": 11}, "states_at_the_fermi_level_per_eV_per_atom_of_its_element": {"Y 4d": 0.56, "Fe 3d": 0.66, "Ir 5d": 0.18, "Si 3p": 0.18}}, "ground_state": {"method": "r²SCAN", "program": "our DFT code", "energy_above_hull_meV_per_atom": 76, "magnetic_order": "ferrimagnetic", "kind_of_order_is_decided_in_this_method": false}, "notes_on_the_results": {"notes": ["Within 1.5 eV of the Fermi level the density of states, per eV and atom and averaged over about 0.1 eV, is highest (1.09) at −0.55 eV. It stays above half of that from −2.78 to −0.12 eV, which reaches beyond those 1.5 eV. Within 1.5 eV of the Fermi level it is lowest (0.37) at +1.15 eV."]}, "run_times": {"this_property": ["Our DFT code, r²SCAN single point with density of states (12 atoms, 270 k-points, 1,280-point k-mesh for the density of states, spin-polarised): 3.5 min on 16 vCPUs (Intel Xeon)."]}}